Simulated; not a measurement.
{"formula": "LaAu3Bi", "space_group": "Cmcm", "property": "optical response and colour of a metal", "method": {"name": "r²SCAN", "program": "dft", "known_error": "In our tests on 21 metals, its reflectance near 633 nm missed the measured one by 4 percentage points in the median, but by 19 to 28 in copper, TiN and AuAl₂, and in an earlier test by 38 in VN."}, "notes": ["The spectrum is that of independent particles, without local fields or spin–orbit coupling. The free electrons' damping isn't calculated, but taken as 0.1 eV. The transitions between bands are smeared by 0.1 eV, and their lifetimes, which would smooth peaks and dips, are left out.", "A reflectance is a flat surface's at normal incidence, and the colour is that of its mirror reflection in daylight. They and ε are means over polarisations. The film is free-standing and has that mean ε, and the sunlight is AM1.5G. The sphere is far smaller than the wavelength, and a value for a range is a mean over photon energy.", "r²SCAN puts the filled d bands of Au too high, so any transitions from them begin too low, in a true metal by some tenths of an eV. r²SCAN misplaces the f levels of La, so the transitions from or to them are unreliable.", "The lowest plasmon is taken as the first energy at which ε₁ rises through zero with an ε₂ under 2, or under 5 if that zero is sharp. The strongest peak of energy loss can lie far higher. Over 8 eV ε₁ often grazes zero, so the plasmon can be many eV wide, and another zero could have counted. Its energy hasn't been tested against measurement."], "values": {"unscreened_plasma_energy_of_free_electrons_eV": 4.65, "least_unscreened_plasma_energy_over_polarisations_eV": 2.74, "polarisation_of_plasmon_and_onset": "along c", "lowest_plasmon_eV": 11.31, "interband_onset_eV": null, "reflectance_percent": {"450 nm": 50, "550 nm": 59, "633 nm": 59, "650 nm": 60}, "permittivity_at_633_nm": {"ε1": -5.4, "ε2": 18}, "interband_ε2": {"0.5 eV": 65, "0.75 eV": 44, "1 eV": 37, "1.25 eV": 30, "1.5 eV": 22, "2 eV": 18, "3 eV": 9.6, "5 eV": 6.9}, "plasmonic_quality_−ε1/ε2_at_633_nm": 0.3, "colour_CIELAB": {"L*": 81, "a*": -1, "b*": 7, "C*": 7}, "sunlight_absorbed_by_an_opaque_piece_percent": 36, "daylight_through_a_10_nm_film_percent": 27, "width_of_hyperbolic_range_eV": 0.0, "absorption_of_a_small_sphere_in_water_um2_per_um3": {"400 to 700 nm": 21, "700 to 1350 nm": 5.0}, "mean_interband_ε2_from_800_to_2500_nm": 38}, "structure": {"cell": {"a": 3.819, "b": 27.69, "c": 4.612}, "sites": [["La", "4c", 0, 0.0773, 0.25], ["Au", "4c", 0, 0.3764, 0.25], ["Au", "4c", 0, 0.4742, 0.25], ["Au", "4c", 0, 0.6826, 0.25], ["Bi", "4c", 0, 0.7931, 0.25]], "relaxed_in": "r²SCAN", "starting_structure": "a calculated one from the Alexandria database"}, "ground_state": {"method": "r²SCAN", "program": "dft", "energy_above_hull_meV_per_atom": 101, "magnetic_order": "none"}, "notes_on_the_results": {"notes": ["The free electrons' plasma energy is 4.65 eV (5.3 along a, 2.7 along b and 5.4 along c). The plasmon is given for light polarised along c, where the crystal conducts best. With the transitions between bands, the lowest plasmon lies at 11.31 eV, where that polarisation's ε₁ rises through zero and ε₂, with the free electrons' part, is 1.0.", "For light polarised along c, the ε₂ of the transitions between bands is already over 1 at 0.3 eV, the lowest energy that is looked at, so no onset is given. A clear window, in which it stays under 1 just above the plasmon, is looked for only where the plasmon lies under 5 eV.", "At 633 nm, depending on the polarisation, it reflects 57% along a, 60% along b and 60% along c, a contrast of 3 points.", "The absorption of a small sphere of it in water has no strong, clear peak between 0.5 and 5 eV, but rises to 74 μm² per μm³ by 5 eV. The sphere's plasmon needs ε₁ near −3.5 and a small ε₂.", "From 3.14 eV to 3.56 eV, ε₁ is negative for one polarisation and positive for another, and that is the widest of several such stretches. But to count as hyperbolic it has to be larger in size than ε₂ in both, and no such range is 0.05 eV wide. Within that stretch it comes nearest at 3.40 eV, where ε is 1.1 + 9.2i along a, −2.0 + 11i along b and −0.84 + 9.0i along c."]}, "run_times": {"this_property": ["r²SCAN single point with independent-particle optics (10 atoms, 384 k-points, 192-point k-mesh for the optics, 179 bands, k·p interpolation between the k-points): 2.1 min on 4 vCPUs (AMD EPYC)."]}}